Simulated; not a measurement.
{"material": "amorphous SiO₂/largely crystalline HfO₂ with an oxide layer of 50% Lu and 50% Nb, at 3.6×10¹⁴ cations/cm²", "family": "thinner and thicker dipole layers between amorphous silica and largely crystalline hafnia", "design": {"dopant": "Lu", "codopant": "Nb", "share": 50, "cations": 4}, "added_cations_1e14_per_cm2": {"Lu": 1.81, "Nb": 1.81}, "method": "Learned potentials made this structure. NEP89 quenched the two films, and PET-MAD relaxed them, and then, with every mass set to 25 u, melted the middle of the stack at 5000 K, held it at 3200 K for 4.5 ps, cooled it to 1400 K in 9 ps and then to 100 K, and relaxed it. r²SCAN at 500 eV (PAW, Γ point, dipole correction) then relaxed it for up to 12 steps, towards 0.12 eV/Å. Atoms tagged 0 stayed where the potentials put them, and those tagged 2 moved as one body. The undoped stacks' and crystalline oxides' values were calculated beforehand in the DFT code, with the same PAW files. A threshold shift is the vacuum step of a blank, which is the same stack with a layer of HfO₂, less this stack's. The blank's layer has as many cations as this one. What HSE06 adds to the blank is taken from a blank with eight. No cell was tested for whether bonds still join the silica to the hafnia.", "check_against_measurements": "At this dose the method failed its check. With La, Al and Y, mean shifts from the blank were 0.165 V off, where predicting no shift gives 0.166, though the three came out in the measured order. From the stack with no layer, which wasn't the check's zero, they were 0.05 V off. The measured values were interpolated or scaled from other doses, and the other elements and quantities are unchecked at this one. No measured shift was compared for Lu. No measured shift was compared for Nb.", "limits": "There is no silicon channel, gate metal or fixed charge, and the layer was put at the interface by hand. The potentials have no explicit long-range electrostatics. PET-MAD's energies favour large dipoles more than r²SCAN's do, so it probably exaggerates differences between layers. The slab's free faces can set its gap. The melt's height is fixed by an assumed volume for each oxide, which the added thickness mostly repeats.", "note": "This is one small glass. Its step scatters from glass to glass by 0.6 to 1.2 V, depending on the layer, so only the mean of many is a prediction. A state's shares are as the DFT code divides it among the atoms, and another division would give other shares.", "zero_of_the_shifts": "The blank only adds HfO₂ to HfO₂, which should shift nothing, yet its vacuum step lies 0.21 ± 0.05 V from that of the stack with no layer, for an unknown cause. So the zero of these shifts is unsure by about that much, and those from the blank were mostly more negative than the measured ones. This layer's mean shift is negative from the blank and positive from the stack with no layer, so the calculation doesn't show which way it moves a threshold.", "threshold_shift_of_all_cells_V": {"mean": -0.045, "standard_error": 0.076, "cells": 127, "mean_from_the_stack_with_no_layer": 0.175}, "r2SCAN": {"vacuum_step_hafnia_less_silica_eV": -2.302, "slab_gap_eV": 3.375, "highest_filled_state_shares": {"O": 0.93, "Si": 0.03, "Hf": 0.0, "Nb": 0.01, "Lu": 0.04}, "lowest_empty_state_shares": {"O": 0.31, "Si": 0.01, "Hf": 0.05, "Nb": 0.62, "Lu": 0.02}, "threshold_shift_V": 0.873, "largest_force_left_eV_per_angstrom": 0.104, "dopants": {"Lu": {"effective_coordination_number": 4.97, "oxygen_bond_angstrom": 2.19, "share_of_its_oxygens_on_Si": 0.56, "share_of_its_oxygens_on_Hf": 0.44}, "Nb": {"effective_coordination_number": 4.91, "oxygen_bond_angstrom": 1.931, "share_of_its_oxygens_on_Si": 0.5, "share_of_its_oxygens_on_Hf": 0.4}}, "Si_O_Si_bridges": 41, "oxygens_on_one_Si": 15, "O_O_bonds": 0}, "structure_from_the_learned_potentials": {"cell_angstrom": [10.5, 10.5, 28.0], "elements": "O O O O O Si Si O O O O O O O Si O O Si O O O Si Si Si Si O O Si O O O Si O Si O O O O O O O Si O O O Si O Si O O Si Si O O Si O Si O O Si Si O O O Si O Si O O Si O Si O O O O Hf Hf O Hf Hf O O O O O O O O Hf O O Hf Hf O Hf O Hf Hf O O O Hf O Hf Hf O Hf O Hf O O O O Hf O Hf Hf O Hf O Hf O Hf O O O O O O O O O O O O O O O Hf Hf Hf O O Nb O O O O O O Lu O Nb Lu O", "tags": "000100001100000111100001011101001111100100100110101111101101001110011110211212212211111222212122211111211222112122121222111211122212112221212112111111111111", "positions_angstrom": [[8.595, 2.858, 5.231], [7.49, 2.323, 7.541], [4.572, 2.184, 7.826], [5.898, 9.185, 12.205], [8.938, 7.068, 8.482], [7.246, 3.088, 6.132], [4.482, 1.883, 6.236], [7.182, 4.684, 6.415], [7.754, 3.912, 12.288], [5.121, 0.187, 9.324], [0.291, 10.341, 7.896], [3.583, 8.041, 5.779], [9.866, 8.601, 6.189], [5.073, 6.066, 6.343], [10.054, 2.414, 5.833], [10.244, 4.754, 11.601], [2.174, 6.107, 11.967], [4.326, 1.645, 9.349], [3.218, 3.861, 12.378], [5.875, 2.416, 5.552], [7.478, 7.368, 6.381], [3.532, 6.531, 6.383], [8.811, 2.454, 8.463], [7.224, 8.372, 11.968], [6.568, 6.095, 6.918], [8.789, 3.566, 9.649], [2.844, 0.9, 9.47], [3.509, 5.195, 11.512], [2.935, 6.519, 7.904], [3.455, 4.943, 9.923], [10.207, 0.818, 5.495], [3.209, 9.513, 6.367], [4.758, 5.976, 12.141], [10.075, 8.979, 11.699], [1.614, 2.5, 15.024], [3.143, 3.703, 16.651], [8.967, 1.118, 9.365], [2.65, 5.409, 5.569], [6.499, 6.269, 8.539], [4.457, 2.551, 10.695], [4.184, 0.282, 5.991], [2.167, 3.931, 6.11], [1.04, 5.848, 9.641], [8.343, 9.506, 8.008], [10.048, 2.59, 7.443], [7.693, 6.794, 9.499], [2.087, 1.758, 12.375], [9.527, 10.202, 8.905], [8.08, 5.773, 10.634], [0.786, 3.398, 5.407], [4.315, 9.51, 12.096], [3.733, 2.148, 12.219], [10.024, 9.343, 10.144], [3.628, 8.994, 10.656], [0.685, 6.025, 11.231], [2.064, 4.099, 7.745], [3.633, 9.948, 9.361], [1.922, 5.286, 14.694], [1.741, 9.798, 5.771], [8.713, 4.356, 11.09], [8.673, 8.107, 7.213], [3.147, 9.31, 7.969], [0.005, 7.409, 11.725], [9.72, 1.239, 14.386], [9.392, 0.328, 15.669], [3.262, 2.797, 5.706], [2.335, 5.307, 8.816], [7.255, 8.074, 10.374], [0.03, 0.766, 16.887], [6.246, 2.553, 17.908], [8.605, 9.156, 12.389], [0.245, 10.005, 6.305], [4.001, 2.58, 22.702], [5.163, 5.974, 19.064], [4.275, 2.457, 13.84], [1.56, 2.579, 22.763], [9.133, 0.76, 18.591], [2.709, 4.328, 22.337], [9.209, 7.828, 20.748], [1.527, 9.409, 16.645], [0.121, 6.078, 21.238], [9.25, 9.583, 22.699], [4.538, 5.177, 14.654], [10.391, 2.458, 19.0], [2.322, 7.739, 15.803], [5.11, 9.604, 19.036], [8.118, 0.56, 16.646], [9.249, 2.582, 22.701], [6.808, 2.58, 22.756], [2.708, 0.828, 22.336], [6.489, 0.831, 20.938], [7.877, 5.446, 18.324], [7.955, 4.33, 22.33], [0.947, 6.163, 16.293], [1.56, 9.576, 22.761], [0.122, 2.58, 21.232], [9.212, 0.836, 20.745], [1.443, 2.475, 17.143], [3.855, 0.732, 18.595], [7.81, 2.566, 18.36], [2.755, 6.021, 18.13], [7.112, 5.95, 15.312], [2.708, 7.827, 22.338], [5.727, 3.991, 17.271], [8.259, 7.713, 14.949], [5.37, 6.08, 21.228], [6.485, 4.331, 20.939], [7.956, 7.829, 22.33], [9.898, 6.551, 15.243], [3.828, 4.335, 18.535], [3.961, 0.831, 20.751], [7.898, 7.712, 17.14], [6.809, 6.081, 22.754], [4.002, 9.583, 22.708], [9.316, 7.937, 18.638], [3.96, 7.834, 20.751], [3.872, 7.689, 18.612], [7.958, 0.831, 22.328], [1.237, 0.829, 20.947], [0.124, 9.578, 21.232], [10.276, 6.092, 19.163], [9.417, 4.327, 18.644], [2.68, 9.27, 18.343], [5.371, 2.58, 21.229], [3.55, 8.745, 13.247], [5.634, 1.096, 17.34], [2.624, 0.788, 17.036], [1.235, 4.331, 20.951], [1.562, 6.078, 22.769], [4.004, 6.08, 22.705], [10.374, 9.677, 19.123], [6.809, 9.581, 22.756], [5.258, 7.789, 17.154], [6.864, 9.129, 15.292], [9.206, 4.336, 20.746], [3.958, 4.334, 20.748], [9.25, 6.079, 22.71], [7.893, 9.634, 18.754], [1.237, 7.824, 20.95], [6.578, 9.542, 17.173], [5.37, 9.581, 21.233], [6.457, 6.051, 17.166], [9.701, 9.274, 15.403], [6.486, 7.831, 20.939], [3.221, 3.787, 14.713], [0.357, 7.873, 17.384], [1.825, 10.29, 14.814], [0.309, 4.298, 17.122], [0.517, 10.0, 12.481], [4.266, 0.597, 12.185], [7.364, 7.146, 13.061], [3.248, 6.908, 13.98], [5.17, 2.566, 19.166], [1.049, 0.923, 13.667], [6.434, 5.229, 13.325], [2.66, 2.625, 18.817]]}, "structure_after_r2SCAN": {"cell_angstrom": [10.5, 10.5, 28.0], "elements": "O O O O O Si Si O O O O O O O Si O O Si O O O Si Si Si Si O O Si O O O Si O Si O O O O O O O Si O O O Si O Si O O Si Si O O Si O Si O O Si Si O O O Si O Si O O Si O Si O O O O Hf Hf O Hf Hf O O O O O O O O Hf O O Hf Hf O Hf O Hf Hf O O O Hf O Hf Hf O Hf O Hf O O O O Hf O Hf Hf O Hf O Hf O Hf O O O O O O O O O O O O O O O Hf Hf Hf O O Nb O O O O O O Lu O Nb Lu O", "tags": "000100001100000111100001011101001111100100100110101111101101001110011110211212212211111222212122211111211222112122121222111211122212112221212112111111111111", "positions_angstrom": [[8.595, 2.858, 5.231], [7.49, 2.323, 7.541], [4.572, 2.184, 7.826], [5.953, 9.008, 12.306], [8.938, 7.068, 8.482], [7.246, 3.088, 6.132], [4.482, 1.883, 6.236], [7.182, 4.684, 6.415], [7.83, 3.713, 12.198], [5.197, 0.111, 9.239], [0.291, 10.341, 7.896], [3.583, 8.041, 5.779], [9.866, 8.601, 6.189], [5.073, 6.066, 6.343], [10.054, 2.414, 5.833], [10.267, 4.676, 11.581], [2.191, 5.937, 11.976], [4.402, 1.562, 9.315], [3.273, 3.679, 12.361], [5.875, 2.416, 5.552], [7.478, 7.368, 6.381], [3.532, 6.531, 6.383], [8.811, 2.454, 8.463], [7.274, 8.212, 12.002], [6.568, 6.095, 6.918], [8.829, 3.596, 9.581], [2.934, 0.814, 9.536], [3.511, 5.022, 11.494], [2.935, 6.519, 7.904], [3.438, 4.836, 9.905], [10.207, 0.818, 5.495], [3.209, 9.513, 6.367], [4.766, 5.79, 12.136], [10.091, 8.868, 11.656], [1.792, 2.139, 14.983], [3.291, 3.299, 16.576], [8.98, 1.123, 9.376], [2.65, 5.409, 5.569], [6.499, 6.269, 8.539], [4.593, 2.424, 10.685], [4.184, 0.282, 5.991], [2.167, 3.931, 6.11], [1.047, 5.838, 9.636], [8.343, 9.506, 8.008], [10.048, 2.59, 7.443], [7.709, 6.752, 9.496], [2.184, 1.577, 12.347], [9.527, 10.202, 8.905], [8.077, 5.704, 10.626], [0.786, 3.398, 5.407], [4.376, 9.295, 12.064], [3.823, 1.948, 12.138], [9.969, 9.285, 10.126], [3.769, 8.827, 10.582], [0.714, 5.937, 11.225], [2.064, 4.099, 7.745], [3.72, 9.865, 9.353], [2.074, 4.941, 14.599], [1.741, 9.798, 5.771], [8.756, 4.295, 11.04], [8.673, 8.107, 7.213], [3.147, 9.31, 7.969], [0.029, 7.308, 11.703], [9.879, 0.887, 14.344], [9.55, -0.111, 15.56], [3.262, 2.797, 5.706], [2.335, 5.307, 8.816], [7.276, 8.014, 10.396], [0.186, 0.304, 16.787], [6.426, 2.044, 17.755], [8.657, 8.986, 12.431], [0.245, 10.005, 6.305], [4.201, 2.051, 22.562], [5.361, 5.475, 18.92], [4.466, 2.25, 13.707], [1.76, 2.05, 22.622], [9.312, 0.257, 18.465], [2.909, 3.8, 22.197], [9.409, 7.299, 20.608], [1.668, 8.989, 16.569], [0.321, 5.549, 21.098], [9.45, 9.055, 22.558], [4.681, 4.884, 14.698], [10.584, 1.955, 18.875], [2.503, 7.326, 15.797], [5.316, 9.088, 18.9], [8.279, 0.059, 16.548], [9.449, 2.054, 22.561], [7.008, 2.052, 22.615], [2.908, 0.299, 22.196], [6.689, 0.302, 20.797], [8.061, 4.937, 18.112], [8.155, 3.801, 22.189], [1.08, 5.705, 16.222], [1.76, 9.048, 22.621], [0.322, 2.051, 21.092], [9.412, 0.308, 20.604], [1.621, 2.025, 17.076], [4.039, 0.225, 18.468], [7.983, 2.055, 18.234], [2.917, 5.528, 18.08], [7.305, 5.514, 15.147], [2.908, 7.298, 22.198], [5.916, 3.473, 17.107], [8.439, 7.293, 14.831], [5.571, 5.552, 21.088], [6.685, 3.802, 20.798], [8.156, 7.301, 22.19], [10.057, 6.095, 15.154], [4.027, 3.844, 18.424], [4.161, 0.302, 20.61], [8.044, 7.229, 17.016], [7.009, 5.552, 22.614], [4.202, 9.054, 22.568], [9.472, 7.434, 18.507], [4.16, 7.306, 20.611], [4.034, 7.187, 18.46], [8.158, 0.302, 22.188], [1.437, 0.301, 20.806], [0.324, 9.049, 21.091], [10.447, 5.58, 19.02], [9.571, 3.818, 18.505], [2.883, 8.813, 18.25], [5.571, 2.051, 21.089], [3.571, 8.493, 13.165], [5.797, 0.595, 17.202], [2.776, 0.331, 16.946], [1.435, 3.802, 20.811], [1.762, 5.549, 22.629], [4.204, 5.552, 22.565], [10.566, 9.173, 18.984], [7.01, 9.052, 22.616], [5.414, 7.275, 17.002], [7.008, 8.654, 15.184], [9.406, 3.808, 20.606], [4.158, 3.806, 20.608], [9.45, 5.551, 22.57], [8.082, 9.127, 18.65], [1.437, 7.296, 20.809], [6.747, 9.03, 17.071], [5.57, 9.052, 21.092], [6.613, 5.545, 16.978], [9.862, 8.84, 15.271], [6.687, 7.303, 20.799], [3.363, 3.48, 14.639], [0.498, 7.415, 17.267], [1.922, 9.915, 14.754], [0.461, 3.822, 17.002], [0.613, 9.837, 12.382], [4.309, 0.382, 12.116], [7.43, 6.896, 12.982], [3.398, 6.643, 13.949], [5.379, 2.067, 19.033], [1.216, 0.64, 13.638], [6.481, 4.954, 13.218], [2.869, 2.136, 18.727]]}, "run_times": ["melt and quench of 2 cells with the learned potential PET-MAD, 64 runs (156 atoms): 2,317 to 8,830 s each on 4 vCPUs (AMD EPYC, Intel Xeon).", "r²SCAN relaxation, 128 runs (156 atoms): 82 to 700 s each on 16 vCPUs (AMD EPYC, Intel Xeon).", "HSE06 single point, 4 runs (156 atoms): 394 to 645 s each on 16 vCPUs (AMD EPYC, Intel Xeon)."]}